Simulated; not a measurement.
{"series": "Capture at the levels of Li_Zn–v_Zn in wurtzite ZnO", "what_changes": "the charge", "about": "These values are gathered from the members' own records, and the series may have further members that aren't given here. A pair of members is compared in the methods that have both. The methods disagree on it if two put it in opposite orders, each by more than any stated margin, and it's otherwise too close to tell if one is within that margin. Signs are counted likewise. A percentage is null where the mean size is within the margin. Agreement between methods doesn't show that they're right.", "quantities": [{"quantity": "the level above the valence band, in eV", "methods_and_checks": ["DFT, in supercells of 120 to 224 sites, with the screened hybrid HSE06, r²SCAN with 1/ε∞ of exact exchange (DD-r²SCAN), the middle-range hybrid HISS and plain r²SCAN. Each has its own band edges and its own curves, along the line between the two charges' minima. A small v is a vacancy. HSE06's levels passed their lab check, missing 55 measured ones, mostly in Si, Ge and GaN, by 0.13 eV on average (10% of the gap), while HISS's and r²SCAN's failed it. HSE06's differences within a host missed by 0.14 eV, nearly their own mean size, its only three in oxides were about 0.4 eV too shallow, and no gate oxide or silicon nitride was checked."], "members": [{"member": "(+1/0)", "HSE06": 0.41, "DD-r²SCAN": 0.93, "HISS": 0.95}, {"member": "(-1/-2)", "note": "-1 is never the stable charge.", "HSE06": 1.08, "DD-r²SCAN": 1.59, "HISS": 1.6, "r²SCAN": 0.5}], "agreement": {"margin": 0.03, "all methods": {"on_each_member's_sign": {"disagree": 0}, "on_each_pair's_order": {"disagree": 0}}, "DD-r²SCAN against HSE06": {"on_each_member's_sign": {"disagree": 0}, "on_each_pair's_order": {"disagree": 0}, "mean_difference": 0.515, "mean_absolute_difference_as_percent_of_the_mean_size": 69.1, "mean_absolute_difference_in_changes_between_members_as_percent_of_their_mean_size": 1.5}, "HISS against HSE06": {"on_each_member's_sign": {"disagree": 0}, "on_each_pair's_order": {"disagree": 0}, "mean_difference": 0.53, "mean_absolute_difference_as_percent_of_the_mean_size": 71.1, "mean_absolute_difference_in_changes_between_members_as_percent_of_their_mean_size": 3.0}}}, {"quantity": "the mean of the two charges' relaxation energies, in eV", "methods_and_checks": ["DFT, in supercells of 120 to 224 sites, with the screened hybrid HSE06, r²SCAN with 1/ε∞ of exact exchange (DD-r²SCAN), the middle-range hybrid HISS and plain r²SCAN. Each has its own band edges and its own curves, along the line between the two charges' minima. A small v is a vacancy. These missed their lab check: 20 in HSE06, mostly in GaN, were too large by 0.17 eV on average (53% of their mean), as an offset and not a factor, though changes within a host were good to 28%."], "members": [{"member": "(+1/0)", "note": "HSE06's and DD-r²SCAN's rest on an extended curve.", "HSE06": 0.8, "DD-r²SCAN": 0.91, "HISS": 1.02}, {"member": "(-1/-2)", "note": "-1 is never the stable charge.", "HSE06": 0.72, "DD-r²SCAN": 0.88, "HISS": 1.01, "r²SCAN": 0.25}], "agreement": {"margin": 0.03, "all methods": {"on_each_member's_sign": {"disagree": 0}, "on_each_pair's_order": {"agree": 0, "disagree": 0}}, "DD-r²SCAN against HSE06": {"on_each_member's_sign": {"disagree": 0}, "on_each_pair's_order": {"agree": 0, "disagree": 0}, "mean_difference": 0.135, "mean_absolute_difference_as_percent_of_the_mean_size": 17.8, "mean_absolute_difference_in_changes_between_members_as_percent_of_their_mean_size": 62.5}, "HISS against HSE06": {"on_each_member's_sign": {"disagree": 0}, "on_each_pair's_order": {"agree": 0, "disagree": 0}, "mean_difference": 0.255, "mean_absolute_difference_as_percent_of_the_mean_size": 33.6, "mean_absolute_difference_in_changes_between_members_as_percent_of_their_mean_size": 87.5}}}, {"quantity": "the classical barrier to capturing an electron, in eV, where the level is in the gap and the curves give one under 2.5", "methods_and_checks": ["DFT, in supercells of 120 to 224 sites, with the screened hybrid HSE06, r²SCAN with 1/ε∞ of exact exchange (DD-r²SCAN), the middle-range hybrid HISS and plain r²SCAN. Each has its own band edges and its own curves, along the line between the two charges' minima. A small v is a vacancy. These missed their lab check: half of 16 in HSE06 were 0.12 to 2.3 eV where the measured activation energy is under 0.09, so a high one doesn't show that the real capture is slow."], "members": [{"member": "(+1/0)", "note": "HSE06's rests on an extended curve."}, {"member": "(-1/-2)", "note": "-1 is never the stable charge. HSE06's rests on an extended curve.", "HSE06": 0.09}]}, {"quantity": "the classical barrier to capturing a hole, in eV, where the level is in the gap and the curves give one under 2.5", "methods_and_checks": ["DFT, in supercells of 120 to 224 sites, with the screened hybrid HSE06, r²SCAN with 1/ε∞ of exact exchange (DD-r²SCAN), the middle-range hybrid HISS and plain r²SCAN. Each has its own band edges and its own curves, along the line between the two charges' minima. A small v is a vacancy. These missed their lab check: half of 16 in HSE06 were 0.12 to 2.3 eV where the measured activation energy is under 0.09, so a high one doesn't show that the real capture is slow."], "members": [{"member": "(+1/0)", "note": "HSE06's and DD-r²SCAN's rest on an extended curve.", "HSE06": 0.03, "DD-r²SCAN": 0.0, "HISS": 0.0}, {"member": "(-1/-2)", "note": "-1 is never the stable charge. HSE06's, HISS's and r²SCAN's rest on an extended curve.", "r²SCAN": 0.07}]}]}